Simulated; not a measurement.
{"formula": "CdZnTe2", "space_group": "I-42d", "property": "point defect", "of": {"defect": "Te on Cd's site"}, "method": {"name": "HSE06 supercell at one k-point, with the atoms held where r²SCAN+rVV10 left them after a search in PBEsol, and corrected for its size", "program": "VASP 6.6.1, with our DFT code for the band gap and the permittivities, and pydefect 0.10.1 for the correction", "known_error": "This sort of defect wasn't checked systematically, but donors' levels deeper than 0.1 eV were 0.3 eV from measured ones on average, and anion vacancies' 0.5 eV."}, "notes": ["Charges from +4 to −2 were calculated, in a supercell of 48 atoms whose images lie 11.8 Å apart. There, at one mean-value k-point, away from Γ, VASP relaxed 27 defect structures with PBEsol, and then, with r²SCAN+rVV10, the best at each charge that the defect held. A relaxation stops, often at its first step in the second functional, once it is predicted to gain under 4 meV more in the first or 8 meV in the second, and that gain is counted. One that runs out of steps may have up to 50 meV left. The size correction (after Kumagai and Oba) uses a static permittivity of 10.4 to 10.6 by axis.", "The remaining notes are on the crystal's structure and ground state.", "Only estimates put some other structures of this formula higher, so one may still be lower. They rest partly on a stored DFT result in VASP's r²SCAN+rVV10, shifted by a fit to the scale of our DFT code's r²SCAN+rVV10, and partly on a structure that a learned potential relaxed, and DFT didn't.", "The gap in r²SCAN+rVV10 is typically 20 to 30% too narrow, by our tests.", "With spin–orbit coupling a gap in r²SCAN+rVV10 is usually too narrow, so it needn't be nearer the real one than the gap without."], "caution": "Some of these results are doubtful; see the notes after them.", "structure": {"cell": {"a": 6.321, "c": 12.476}, "sites": [["Cd", "4a", 0, 0, 0], ["Zn", "4b", 0, 0, 0.5], ["Te", "8d", 0.2745, 0.25, 0.125]], "relaxed_in": "r²SCAN+rVV10", "starting_structure": "a calculated one from the Materials Project"}, "values": {"host_band_gap_eV": 1.88, "stable_charges": [2, 1, 0, -1, -2], "transition_levels": [{"charges": "+2/+1", "above_valence_band_eV": 0.12, "below_conduction_band_eV": 1.76}, {"charges": "+1/0", "above_valence_band_eV": 0.43, "below_conduction_band_eV": 1.45}, {"charges": "0/-1", "above_valence_band_eV": 1.49, "below_conduction_band_eV": 0.39}, {"charges": "-1/-2", "above_valence_band_eV": 1.5, "below_conduction_band_eV": 0.38}]}, "ground_state": {"method": "r²SCAN+rVV10", "program": "our DFT code", "energy_above_hull_meV_per_atom": 4, "magnetic_order": "none"}, "notes_on_the_results": {"notes": ["VASP then ran HSE06 on five of the defect's structures and on the perfect cell, with the atoms held. Those are the states that were stable in r²SCAN or might become so, and the hybrid hasn't tested any other charge. The valence-band top is the perfect cell's highest level, moved by r²SCAN's step from its k-point to the true top, and the gap of 1.9 eV is HSE06's by our DFT code. These values leave out spin–orbit coupling, which narrows the ground state's gap by 0.26 eV.", "As the Fermi level rises through the gap, the defect's charge goes from +2 to +1, then 0, then −1, then −2. (+2/+1) lies 0.12 eV above the valence-band top and 1.76 eV below the conduction-band bottom. (+1/0) lies 0.43 eV above the valence-band top and 1.45 eV below the conduction-band bottom. (0/−1) lies 1.49 eV above the valence-band top and 0.39 eV below the conduction-band bottom. (−1/−2) lies 1.50 eV above the valence-band top and 0.38 eV below the conduction-band bottom.", "Counting from the valence-band top, the study from r²SCAN+rVV10's energies, in the same gap, has (+2/+1) at 0.08 eV; (+1/0) at 0.46 eV; (0/−1) at 1.35 eV; (−1/−2) at 1.48 eV.", "At a charge of +2, it has 4 Te at 2.94 to 3.00 Å, where Cd had 4 Te at 2.82 Å. At a charge of +1, with one unpaired electron and 86% of the atoms' spin on two Te, it has 4 Te at 2.90 to 3.37 Å, where Cd had 4 Te at 2.82 Å, and lies 0.6 Å off the site. At a charge of 0, it has 3 Te at 2.88 to 2.95 Å, where Cd had 4 Te at 2.82 Å (of which 1 Te is now 3.69 Å away), and lies 1.0 Å off the site. At a charge of −1, with one unpaired electron and 82% of the atoms' spin on two Te, it has 3 Te at 2.87 to 3.31 Å and 1 Cd at 3.15 Å, where Cd had 4 Te at 2.82 Å (of which 1 Te is now 3.72 Å away), and lies 1.3 Å off the site, and one Te atom has moved 0.9 Å away from the defect's site. At a charge of −2, it has 1 Zn at 2.73 Å, 2 Te at 2.85 to 3.11 Å and 1 Cd at 2.93 Å, where Cd had 4 Te at 2.82 Å (of which 2 Te are now 3.74 Å away), and lies 1.7 Å off the site, and one Te atom has moved 1.3 Å away from the defect's site.", "That near the valence-band top, and at so high a charge, (+2/+1) may not lie in the gap at all, given the error of the correction for the cell's size.", "Places off the site weren't searched at a charge of +4, and so small an ion may lie lower at one. Only the nearest neighbours are listed, so longer bonds may be left out.", "The charge −1 is stable by only 0.01 eV, which is within this method's error, so it may not be stable at all."]}, "run_times": {"this_property": ["Our DFT code, r²SCAN single point, 2 runs (8 atoms): 7 s (36 k-points) and 10 s (147 k-points) on 4 vCPUs (AMD EPYC).", "Our DFT code, r²SCAN single point with band energies, 3 runs (8 atoms): from 8 s (36 k-points, bands at 3 k-points) to 14 s (36 k-points, bands at 39 k-points) on 4 vCPUs, summing to 34 s.", "Our DFT code, HSE06 single point (8 atoms, 75 k-points): 38 s on 16 vCPUs (AMD EPYC).", "Our DFT code, r²SCAN DFPT Γ-point phonons, permittivity and Born charges with their ground state (8 atoms, 5×5×5 k-mesh, 7×7×7 k-mesh for the density and further k-points of its own for the field's response): 1.8 min on 16 vCPUs (AMD EPYC).", "pydefect, finite-size charge corrections, 29 runs: 2 to 3 s each on 4 vCPUs, summing to 65 s.", "Its runs, timed or not, include those on the perfect crystal, and the semilocal search for the defect's structures."]}}